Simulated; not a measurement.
{"formula": "AuI", "space_group": "P4_2/ncm", "property": "lattice thermal conductivity", "of": {"temperature_K": 300}, "method": {"name": "the phonons' Boltzmann equation with three-phonon, four-phonon and isotope scattering, and wave-like tunnelling between branches, on forces from r²SCAN+rVV10", "program": "The DFT code, phono3py 4.13 and FourPhonon 1.3, with our own scripts for the force constants", "known_error": "In our tests near 300 K, some in PBEsol, crystals that were too anharmonic for this method or had imaginary modes came out at 0.3 to 4 times the measured value."}, "notes": ["Wavevectors q are in the reciprocal axes of the conventional cell.", "The values leave out spin–orbit coupling.", "The remaining notes are on the crystal's structure and ground state.", "In our tests on compounds of Rh, Ir, Pd, Pt or Au with oxygen or a halogen, the gap in r²SCAN+rVV10 was typically 30 to 50% narrower than HSE06's, which may itself be too wide.", "With spin–orbit coupling a gap in r²SCAN+rVV10 is usually too narrow, so it needn't be nearer the real one than the gap without."], "caution": "Some of these results are doubtful; see the notes after them.", "values": {"conductivity_W_per_m_K": null}, "structure": {"origin_choice": 2, "cell": {"a": 4.249, "c": 14.137}, "sites": [["Au", "4c", 0, 0, 0.5], ["I", "4e", 0.25, 0.25, 0.1528]], "relaxed_in": "r²SCAN+rVV10", "starting_structure": "a measured one from the Crystallography Open Database"}, "ground_state": {"method": "r²SCAN+rVV10", "program": "dft", "energy_above_hull_meV_per_atom": 4, "magnetic_order": "none"}, "notes_on_the_results": {"notes": ["The conductivity isn't settled, since at 300 K the calculated widths of its phonons are on average 16.3% of their frequencies, counting none as over 100%, and we trust this perturbation theory only up to 8%. Without four-phonon scattering, whose calculated rates are unsure once they are so high, the mean width would be 7.5%. The fitted force constants give no imaginary phonon.", "The solution itself came to 0.38 W/(m K), as a mean over directions. That and the figures below may be far off, and count as no values. In our tests, crystals that were too anharmonic mostly came out at 0.4 to 0.9 times their measured conductivities, but CuI at 4 times. The force constants were fitted to the forces in 90 randomly displaced supercells, with Born charges found by perturbation theory with r²SCAN.", "By direction, the solution came to 0.47 W/(m K) in the plane of a and b, and 0.18 along c. The lowest isn't settled, since much of it is tunnelling between modes, which this method overestimates across weakly bound layers or chains.", "The heat capacity is 1.28 MJ/(m³ K). In displacements as large as classical thermal motion's, the cubic forces are 27% of the harmonic ones. The strongest bonds set that figure, which says little of a loosely held atom. Over all the modes, most of which carry little heat, the phonons' widths are on average 16.3% of their frequencies, and would be 7.5% without four-phonon scattering. Four-phonon collisions make 32% of the scattering of those that carry the heat.", "Half of the heat is carried by phonons below 36 cm⁻¹, and nine tenths below 164, in a spectrum that reaches 200 and whose widest gap runs from 79 to 97. Half is carried by free paths of over 1.6 nm, in modes that hold 8.3% of the heat capacity. Half is carried by phonons that are faster than 0.96 km/s, and half by those that live longer than 1.9 ps. These medians follow whichever modes still carry the heat, so more scattering can raise them.", "By frequency, in steps of 20 cm⁻¹ from zero, the shares of the heat are 32, 22, 12, 5, 0, 6, 9, 3 and 7%, with 4% above 180. By branch, counted from the lowest at each wavevector, the first 6 carry 6, 20, 10, 6, 5 and 5%, and the other 18 together 48%.", "These are the 8 modes with the largest shares of the heat on this mesh of 1,445 wavevectors, each with its number of equivalent wavevectors, its frequency, speed and lifetime, and their joint share: branch 2 at q = (1/17, 1/17, 1/5), ×8, 8 cm⁻¹, 0.99 km/s, 62 ps, 2.5%; branch 2 at q = (1/17, 0, 0), ×4, 5 cm⁻¹, 0.99 km/s, 75 ps, 2.0%; branch 3 at q = (1/17, 0, 1/5), ×8, 12 cm⁻¹, 1.7 km/s, 15 ps, 1.9%; branch 3 at q = (1/17, 0, 0), ×4, 9 cm⁻¹, 1.9 km/s, 21 ps, 1.9%; branch 3 at q = (0, 0, 1/5), ×2, 8 cm⁻¹, 1.7 km/s, 48 ps, 1.9%; branch 2 at q = (1/17, 0, 1/5), ×8, 6 cm⁻¹, 0.92 km/s, 34 ps, 1.3%; branch 2 at q = (1/17, 1/17, 0), ×4, 6 cm⁻¹, 1.0 km/s, 49 ps, 1.1%; branch 2 at q = (2/17, 1/17, 0), ×8, 10 cm⁻¹, 1.0 km/s, 27 ps, 1.1%. The modes nearest Γ also stand for the longer waves that the mesh misses, so their shares, and those of the lowest frequencies, depend on the mesh. The four-phonon rates are sampled at random, so the lifetime and share of a mode that is scattered mostly that way can be far off.", "It would be 82% higher without four-phonon scattering, the same with one isotope of each element, and 6% lower by relaxation times, which treat every collision as resisting the flow. The rise without four-phonon scattering is more than those collisions' share suggests, partly since it rests on modes with little other scattering, which are sampled coarsely. Tunnelling between modes gives 17% of it, or 0.07 W/(m K), which is left out of the shares of the heat above. Our own correction for the longest sound waves, which phono3py's mesh samples poorly, gives 5% of the conductivity. In grains of 100 nm, whose walls scatter every phonon, it is 0.35 W/(m K), or 92% as much. That includes 0.07 W/(m K) of tunnelling, which was calculated again with the walls' scattering added to the modes' widths. Of the heat in those grains, tunnelling aside, half is carried below 41 cm⁻¹ and nine tenths below 166, and the lowest three branches carry 30%. Tunnelling isn't calculated again for the mean values without four-phonon scattering and with one isotope of each element, but is held at 0.07 W/(m K).", "By the fitted force constants, the lowest optical mode at Γ is 18 cm⁻¹, moving the atoms mostly perpendicular to c, with 76% of its kinetic energy on Au and 24% on I; and the lowest mode of the waves that double the cell, at Z, is 11 cm⁻¹, moving the atoms mostly perpendicular to c, with 60% of its kinetic energy on Au and 40% on I. Under 40 cm⁻¹ the fit can be off by tens of cm⁻¹, and can hide a weak instability. A mode can be low because its atoms are heavy, so these shares needn't show which atom is held most loosely.", "At 300 K its phonons are strongly damped. Heat then also shifts their frequencies, which is left out, and can change the value by a third or more.", "A separate calculation of its harmonic spectrum, by frozen waves, found no imaginary mode at its own wavevectors."]}, "run_times": {"this_property": ["Drawing of randomly displaced supercells: 1 s on 4 vCPUs (AMD EPYC).", "r²SCAN+rVV10 single point, 94 runs: from 8 s (24 atoms, 12 k-points) to 30 s (40 atoms, 18 k-points) on 16 vCPUs (AMD EPYC), summing to 22 min.", "r²SCAN DFPT permittivity and Born charges with their ground state (8 atoms, 64 k-points, further k-points of its own for the field's response): 21 s on 16 vCPUs (AMD EPYC).", "phono3py and FourPhonon, phonon Boltzmann transport with three-phonon scattering and randomly sampled four-phonon processes, after a fit of force constants to given forces (8 atoms, 1,445 three-phonon q-points): 2.7 min on 16 vCPUs (AMD EPYC).", "Together these used 6.7 vCPU-hours."]}}